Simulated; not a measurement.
{"formula": "BaNi2In", "space_group": "Pmma", "property": "plasma frequency and Fermi velocity", "method": {"name": "r²SCAN", "program": "The DFT code and BoltzTraP2 26.3.1", "known_error": "In our tests on 28 metals, its plasma frequencies missed the measured ones by 13% in the median and were mostly too high, most of all in the magnets Fe and FeSn, at 1.7 and 2.6 times the measured."}, "notes": ["BoltzTraP2 interpolated the bands from 210 irreducible k-points. The sums over the Fermi surface are at 300 K, without spin–orbit coupling. The plasma frequency is Drude's, unscreened. All electrons are taken to have one mean free path λ, which isn't calculated. Correlations that make electrons heavier are left out."], "structure": {"cell": {"a": 5.501, "b": 4.074, "c": 7.867}, "sites": [["Ba", "2e", 0.25, 0, 0.3093], ["Ni", "2b", 0, 0.5, 0], ["Ni", "2e", 0.25, 0, 0.9366], ["In", "2f", 0.25, 0.5, 0.722]], "relaxed_in": "r²SCAN", "starting_structure": "a calculated one from the Open Quantum Materials Database"}, "values": {"plasma_frequency_eV": 3.7, "rms_fermi_velocity_1e5_m_per_s": 3.87, "resistivity_times_mean_free_path_1e-16_ohm_m2": 14.9, "lowest_plasma_frequency_eV": 3.42, "highest_plasma_frequency_eV": 4.14, "resistivity_times_mean_free_path_along_best_axis_1e-16_ohm_m2": 12.0, "resistivity_times_mean_free_path_along_worst_axis_1e-16_ohm_m2": 17.6}, "ground_state": {"method": "r²SCAN", "program": "dft", "energy_above_hull_meV_per_atom": 137, "magnetic_order": "none"}, "notes_on_the_results": {"notes": ["The plasma frequency is 4.14 eV along a, 3.49 along c and 3.42 along b, with a root mean square of 3.70. On their own k-mesh, these sums have 0.77 states per eV and atom at the Fermi level.", "The resistivity times λ is 12.0 × 10⁻¹⁶ Ω m² along a, 16.3 along c and 17.6 along b, with a harmonic mean of 14.9."]}, "run_times": {"this_property": ["r²SCAN single point with band energies (8 atoms, 240 k-points, bands at 84 k-points): 29 s on 4 vCPUs (Intel Xeon).", "r²SCAN single point with band energies, 2 runs (8 atoms, 240 k-points): 14 s (bands at 210 k-points) and 17 s (bands at 320 k-points) on 16 vCPUs (Intel Xeon).", "BoltzTraP2, band interpolation and Boltzmann transport, 2 runs (8 atoms, 8 bands): 3 s (84 irreducible k-points) and 4 s (210 irreducible k-points) on 4 vCPUs (AMD EPYC).", "Together these used 11 vCPU-minutes."]}}